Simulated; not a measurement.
{"formula": "Ta3Sn", "space_group": "Pm-3n", "property": "Bader charges", "method": {"name": "r²SCAN, with Bader's analysis of the density", "program": "our DFT code", "known_error": "In our tests on over 100 crystals, our DFT code's and VASP's mean charges of an element differed by 0.01 e in the median, and by about 0.3 e at most, in perchlorates, where our DFT code's match a calculation with all the electrons."}, "notes": ["A Bader charge is not an oxidation state: in a salt it's usually smaller, and in an alloy it also counts how the atoms share the space.", "Our own script averages the atoms' charges, and gives any maximum of the density on a bond between two like atoms of a non-metal or metalloid to those atoms.", "Electrons between the atoms, as in an electride, count as an atom's unless the density has a maximum there.", "The values leave out spin–orbit coupling."], "structure": {"cell": {"a": 5.293}, "sites": [["Ta", "6c", 0.25, 0, 0.5], ["Sn", "2a", 0, 0, 0]], "relaxed_in": "r²SCAN", "starting_structure": "a measured one from the Crystallography Open Database"}, "values": {"mean_charges_e": {"Ta": 0.3, "Sn": -0.89}, "mean_basin_volumes_Å3": {"Ta": 17.6, "Sn": 21.2}}, "ground_state": {"method": "r²SCAN", "program": "our DFT code", "energy_above_hull_meV_per_atom": 0, "magnetic_order": "none"}, "run_times": {"this_property": ["Our DFT code, r²SCAN single point with Bader charges (8 atoms, 686 k-points): 12 s on 4 vCPUs (AMD EPYC)."]}}